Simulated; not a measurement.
{"formula": "NaGdSe2", "space_group": "R-3m", "property": "phonon spectrum", "method": {"name": "harmonic phonons by finite displacements in r²SCAN+rVV10", "program": "The DFT code for the forces and phonopy 4.13 for the interpolation, with our own scripts for the force constants and sums", "known_error": "In our tests of r²SCAN on magnetic insulators, mostly with a U, the highest optical frequency at Γ, without any longitudinal shift, was typically 1% from the measured one and at worst 35% (17 crystals), and the entropy, which lacks the spins' part, up to 22% too low (4)."}, "notes": ["The force constants are from frozen waves at 6 distinct wavevectors, on a superlattice that is at least 8 Å across.", "Its magnetic state has less symmetry than its space group, as has any distortion that comes with it, which can split modes, and where it makes two kinds of one named point, the softer is listed.", "The LO–TO splitting is from Born charges and ε∞ found by perturbation theory with PBEsol, on the crystal as relaxed in PBEsol, so the longitudinal modes and the highest frequency are less sure than the rest.", "The optical frequencies at Γ are without the shift of the longitudinal modes.", "On a superlattice under 10 Å across the displacements may be off by 5% or more, since it has few of the long waves on which they rest.", "The sums over the modes are given whether or not the crystal survives to each temperature, and leave out anharmonicity, thermal expansion and the spins' part.", "An instability between the calculated wavevectors could be missed, as could a weak one to a uniform strain.", "The Debye temperature is that of a Debye spectrum with the same mean frequency, and can lie far from the usual one, which rests on the sound waves.", "The dispersion's lines are in the reciprocal axes of the conventional cell, and run from Γ up to the wave that doubles the primitive cell. A point with * is interpolated, which is least sure for the lowest branches, and can make a real mode imaginary. At ζ = 0 the longitudinal modes have their shift for that direction. On a superlattice under 10 Å across, a low mode with * can be off by half or more, as one was in our test of HfVGe. The moments make some equivalent directions unlike. Each line is only one of those, and its indices don't say which.", "Wavevectors q are in the reciprocal axes of the conventional cell.", "The remaining notes are on the crystal's structure and ground state.", "The gap in r²SCAN+rVV10 is typically 20 to 30% too narrow, by our tests.", "r²SCAN+rVV10 can choose the wrong magnetic order, or give one to a crystal that really has none."], "values": {"has_imaginary_modes": false, "highest_frequency_cm-1": 217, "optical_frequencies_at_gamma_cm-1": [113, 113, 130, 131, 146, 146, 159, 164, 189], "highest_longitudinal_frequency_at_gamma_cm-1": 216, "frequencies_at_zone_boundary_cm-1": {"q = (0, 0, 3/2)": [36, 36, 57, 102, 102, 128, 128, 140, 152, 152, 203, 217], "q = (0, 1/2, 1)": [60, 70, 98, 116, 129, 131, 135, 152, 160, 167, 168, 187], "q = (1/2, 0, 1/2)": [69, 73, 110, 110, 134, 138, 141, 152, 152, 160, 170, 180]}, "dispersion_cm-1": {"(ζ, 0, 0)": {"ζ = 0": [0, 0, 0, 113, 119, 131, 131, 146, 159, 164, 189, 210], "ζ = 3/8*": [66, 70, 105, 107, 132, 135, 142, 144, 150, 162, 168, 192], "ζ = 3/4*": [49, 60, 84, 111, 124, 128, 150, 154, 162, 164, 173, 183], "ζ = 9/8*": [43, 44, 59, 102, 115, 130, 133, 146, 151, 159, 193, 209], "ζ = 3/2": [60, 70, 98, 116, 129, 131, 135, 152, 160, 167, 168, 187]}, "(ζ, ζ, 0)": {"ζ = 0": [0, 0, 0, 113, 119, 131, 131, 146, 159, 164, 189, 210], "ζ = 1/6*": [55, 70, 94, 110, 117, 137, 140, 145, 160, 161, 169, 195], "ζ = 1/4*": [64, 90, 98, 122, 127, 128, 142, 148, 162, 162, 172, 174], "ζ = 1/3*": [63, 96, 97, 121, 136, 136, 141, 151, 158, 161, 163, 174], "ζ = 1/2": [60, 70, 98, 116, 129, 131, 135, 152, 160, 167, 168, 187]}, "(0, 0, ζ)": {"ζ = 0": [0, 0, 0, 113, 113, 131, 131, 146, 146, 164, 189, 216], "ζ = 3/8*": [13, 13, 20, 111, 111, 130, 130, 147, 147, 160, 192, 217], "ζ = 3/4*": [25, 25, 38, 108, 108, 129, 129, 149, 149, 151, 197, 217], "ζ = 9/8*": [33, 33, 52, 104, 104, 129, 129, 143, 151, 151, 202, 217], "ζ = 3/2": [36, 36, 57, 102, 102, 128, 128, 140, 152, 152, 203, 217]}}, "density_of_states": {"bin_width_cm-1": 20, "percent_of_modes": [0, 1, 5, 9, 8, 11, 17, 26, 16, 5, 2]}, "mean_frequency_cm-1": 130, "mean_frequency_by_element_cm-1": {"Na": 147, "Gd": 106, "Se": 133}, "debye_temperature_of_the_mean_frequency_K": 249, "widest_gap_cm-1": 0, "zero_point_energy_meV_per_atom": 24.2, "vibrational_free_energy_meV_per_atom": {"50 K": 23, "100 K": 19, "200 K": -5, "298 K": -39, "600 K": -190, "1000 K": -449}, "vibrational_entropy_J_per_K_mol_atoms": {"50 K": 4.5, "100 K": 14.4, "200 K": 29.1, "298 K": 38.6, "600 K": 55.7, "1000 K": 68.4}, "isochoric_heat_capacity_J_per_K_mol_atoms": {"50 K": 9.5, "100 K": 18.6, "200 K": 23.1, "298 K": 24.1, "600 K": 24.7, "1000 K": 24.9}, "isochoric_specific_heat_at_298_K_J_per_g_K": 0.285, "mean_on_site_force_constant_N_per_m": {"Na": 30, "Gd": 124, "Se": 88}, "rms_displacement_along_one_axis_at_298_K_Å": {"Na": 0.134, "Gd": 0.089, "Se": 0.092}, "rms_displacement_along_one_axis_at_0_K_Å": {"Na": 0.072, "Gd": 0.035, "Se": 0.043}, "rms_displacement_by_axis_at_298_K_Å": {"Na": {"c": 0.126, "perpendicular to c": 0.138}, "Gd": {"c": 0.103, "perpendicular to c": 0.081}, "Se": {"c": 0.095, "perpendicular to c": 0.09}}}, "structure": {"cell": {"a": 4.155, "c": 20.582}, "sites": [["Na", "3a", 0, 0, 0], ["Gd", "3b", 0, 0, 0.5], ["Se", "6c", 0, 0, 0.2451]], "relaxed_in": "r²SCAN+rVV10", "starting_structure": "a calculated one from the Materials Project"}, "ground_state": {"method": "r²SCAN+rVV10", "program": "dft", "energy_above_hull_meV_per_atom": 0, "magnetic_order": "antiferromagnetic"}, "notes_on_the_results": {"notes": ["The zone's boundary is listed only where a wave doubles the cell. The softest mode there has 59% of its kinetic energy on Gd and 41% on Se, and moves the atoms mostly perpendicular to c. Gd moves furthest.", "The spectrum has no gap wider than 6 cm⁻¹.", "The forces are those of its calculated antiferromagnetic order at 0 K."]}, "run_times": {"this_property": ["r²SCAN+rVV10 single point, 42 runs (spin-polarised): from 9 s (8 atoms, 128 k-points) to 27 s (16 atoms, 4×4×4 k-mesh) on 16 vCPUs (AMD EPYC), summing to 14 min.", "PBEsol single point, 2 runs (8 atoms, spin-polarised): 8 s (48 k-points) and 19 s (200 k-points) on 4 vCPUs (AMD EPYC).", "PBEsol relaxation (8 atoms, 48 k-points, spin-polarised, 4 steps): 12 s on 4 vCPUs (AMD EPYC).", "PBEsol single point with band energies (8 atoms, 200 k-points, bands at 114 k-points, spin-polarised): 11 s on 16 vCPUs (AMD EPYC).", "PBEsol single point with band energies (8 atoms, 200 k-points, bands at 37 k-points, spin-polarised): 23 s on 4 vCPUs (AMD EPYC).", "PBEsol DFPT permittivity and Born charges with their ground state (8 atoms, 80 k-points, 288-point k-mesh for the density and further k-points of its own for the field's response, spin-polarised): 67 s on 16 vCPUs (AMD EPYC).", "phonopy, phonon spectrum and thermal properties from given force constants (4 atoms): 2 s on 4 vCPUs (AMD EPYC).", "phonopy, phonon density of states from given force constants (4 atoms): 2 s on 4 vCPUs (AMD EPYC).", "phonopy, phonon dispersion from given force constants (4 atoms): 2 s on 4 vCPUs (AMD EPYC).", "Together these used 4.0 vCPU-hours."]}}